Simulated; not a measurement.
{"material": "amorphous As₃₄In₆Se₆₀", "nominal_atomic_percent": {"As": 34.0, "In": 6.0, "Se": 60.0}, "how_its_cells_were_made": "A learned potential (a NEP) cooled 6 melts of about 100 atoms (starting temperature 1200 K) at 0.7 K/ps, under 0.3 GPa, and another, PET-MAD, annealed them. VASP, in r²SCAN+rVV10 without spin, then relaxed each glass's atoms and volume at 0 K. The melts were cooled under a load, which was chosen to bring six trial glasses near their measured densities. So fast a quench leaves more disorder than a real glass has, and the composition may really crystallise or unmix.", "cell": "Number 3 of 6. One cell's values scatter about the glass's.", "atoms_in_the_cell": {"As": 34, "In": 6, "Se": 60}, "structure": {"method": "A learned potential's quench, last relaxed in r²SCAN+rVV10 by our DFT code.", "cubic_cell_side_angstrom": 14.312, "positions_angstrom": {"As": [[0.84, 1.44, 12.33], [5.99, 11.85, 10.47], [12.42, 4.4, 1.77], [13.76, 4.01, 4.64], [3.49, 7.6, 2.08], [4.11, 7.87, 7.65], [12.14, 7.09, 11.82], [1.36, 2.85, 3.62], [9.77, 7.35, 1.95], [7.86, 9.2, 1.1], [14.24, 12.09, 8.25], [2.4, 13.39, 4.55], [4.86, 3.31, 4.16], [2.25, 4.1, 0.07], [2.83, 3.1, 5.56], [2.55, 7.35, 12.82], [11.13, 13.91, 12.79], [10.0, 6.18, 8.74], [1.06, 12.58, 11.41], [4.05, 11.15, 11.97], [12.61, 11.7, 0.56], [4.08, 1.7, 11.07], [2.83, 5.56, 5.61], [6.53, 1.11, 1.78], [6.52, 8.96, 3.21], [4.19, 10.6, 5.33], [10.46, 2.78, 7.77], [8.44, 7.06, 12.87], [6.51, 4.38, 12.04], [8.26, 2.48, 4.79], [13.23, 7.91, 1.73], [12.74, 0.69, 9.4], [10.49, 11.5, 7.06], [13.09, 11.86, 4.48]], "In": [[1.49, 10.68, 1.84], [7.03, 9.89, 7.46], [9.75, 10.88, 3.64], [7.38, 0.88, 12.45], [9.5, 2.87, 0.68], [13.58, 5.53, 8.39]], "Se": [[7.47, 6.31, 10.83], [1.88, 11.2, 5.5], [8.12, 11.48, 1.64], [4.0, 9.9, 1.65], [0.82, 5.79, 13.38], [11.85, 10.07, 5.61], [11.51, 5.16, 10.39], [0.65, 7.32, 9.63], [4.25, 6.57, 0.03], [8.31, 11.57, 5.84], [0.12, 10.44, 13.9], [0.48, 2.44, 0.2], [7.07, 1.2, 9.53], [8.76, 8.2, 4.05], [1.4, 13.74, 9.21], [2.19, 3.19, 11.28], [10.36, 1.16, 9.61], [11.87, 6.47, 3.23], [5.75, 13.73, 8.87], [9.31, 0.28, 0.05], [1.37, 13.21, 2.39], [10.94, 11.53, 13.14], [8.06, 0.44, 3.52], [11.23, 13.05, 3.61], [4.73, 12.7, 4.28], [11.04, 4.82, 14.17], [0.19, 8.98, 3.4], [9.38, 1.12, 6.42], [8.32, 10.5, 9.58], [13.55, 2.42, 6.45], [4.51, 8.29, 10.05], [1.88, 4.84, 2.37], [13.58, 13.43, 6.35], [11.17, 2.68, 2.76], [0.43, 5.95, 5.62], [3.06, 13.25, 12.6], [4.68, 11.03, 7.69], [12.43, 12.63, 9.82], [6.96, 8.98, 13.24], [10.15, 8.42, 11.87], [5.58, 3.36, 9.93], [0.5, 3.25, 8.23], [2.15, 10.51, 10.69], [12.98, 1.96, 11.47], [13.1, 8.63, 10.22], [4.33, 1.38, 2.81], [8.61, 4.25, 8.2], [3.35, 5.58, 7.94], [11.17, 9.26, 1.46], [10.26, 9.6, 8.45], [11.54, 6.12, 6.91], [6.38, 7.45, 6.94], [3.84, 6.27, 11.05], [5.04, 1.92, 13.23], [5.52, 6.8, 3.17], [6.14, 2.43, 5.98], [7.18, 12.61, 12.34], [7.09, 3.43, 1.57], [8.58, 3.19, 12.07], [13.0, 14.04, 14.28]]}}, "density": {"method": "The volume that VASP's r²SCAN+rVV10 gave after the learned potential's quench.", "known_error": "It was about 4% under the measured density in 32 chalcogenide glasses and films.", "g_per_cm3": 4.52}, "thermal_conductivity": {"method": "Calculated by the harmonic theory of Allen and Feldman, in r²SCAN+rVV10 without spin, by our plane-wave PAW DFT code. That relaxed the cell's atoms again at its volume, to 0.003 eV/Å, and found its force constants by perturbation theory, at 300 eV and Γ. They were interpolated to 4×4×4 wavevectors, with the long-ranged forces of the Born charges. A mode's diffusivity sums its couplings to the others by the heat flux, and we gave that sum's delta function a Gaussian's standard deviation of 0.39 meV, which is four spacings of the lower half of the modes. The modes have Bose–Einstein statistics, and the structure is frozen at every temperature. Anharmonicity, the long free paths of sound waves, any electrons' heat and a film's interfaces are left out.", "known_error": "It usually reads low, and it failed its check on changes. For about 35 chalcogenide glasses and films at room temperature, it gave a median of about 0.75 of the measured value, and 0.6 to 1.15 for eight in ten. Most bulk selenides read about 0.7, as did Ge₂Sb₂Te₅, the best-measured film, while one laboratory's films and two Te-rich glasses mostly read high. It followed the changes among bulk Ge–Ga–Se glasses, but among like tellurides it did worse than assuming none. Other temperatures are unchecked, and many such glasses soften or crystallise below 600 K.", "at_300_k_w_per_m_k": 0.152, "along_x_y_and_z_at_300_k_w_per_m_k": [0.178, 0.127, 0.15], "by_temperature_w_per_m_k": {"100 K": 0.136, "150 K": 0.145, "200 K": 0.148, "250 K": 0.151, "300 K": 0.152, "400 K": 0.153, "500 K": 0.153, "600 K": 0.154}}, "dielectric_response": {"method": "Perturbation theory in r²SCAN+rVV10 by our DFT code, on one shifted k-point, with the ions' part from the harmonic modes at Γ. One soft mode can dominate that part in a cell.", "known_error": "These weren't checked against measurements, and defect levels in a quenched cell's gap can inflate them. In 99 chalcogenide cells the electronic constant was a median 6% above that of a method in VASP, and the static one 9%. In this cell, the program warned that the k-points may be too few for this response.", "electronic_dielectric_constant": 8.75, "static_dielectric_constant": 13.9, "mean_born_charges_e": {"As": 1.67, "In": 2.78, "Se": -1.22}}, "run_times": ["r²SCAN+rVV10 relaxation, perturbation theory with a field and Allen–Feldman sums in our DFT code (100 atoms): 1,221 s on 16 vCPUs (AMD EPYC)."]}